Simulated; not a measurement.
{"material": "amorphous Ga₀.₈Ta₀.₂O₁.₇ on InAs", "family": "amorphous insulators on silicon, germanium and other cubic channels", "design": {"channel": "InAs", "host": "Ga", "guest": "Ta", "share": 0.2, "nitrogen": 0}, "what": "one cell of amorphous Ga₀.₈Ta₀.₂O₁.₇", "formula": "Ga35Ta9O75", "method": "Quenched from the melt with the learned potential PET-MAD, which also gave the vibrations, and relaxed with its cell in r²SCAN (our DFT code). The gap with vibrations is from one snapshot, so its difference from the gap at rest is noisy. A gap is at Γ. It passes over one filled level for every 20 anions, and up to as many empty ones that are spread over fewer than ten atoms. The optical permittivity is from r²SCAN in VASP.", "check_against_measurements": {"summary": "This method failed its check, against internal photoemission from one group on 12 channels and photoemission from seven groups on silicon. Between channels, a change in the insulator's conduction edge over the channel's valence edge was 0.68 eV off (root mean square), where 0.5 was allowed and predicting no change gives 0.70. A change of insulator was 0.69 eV off for electrons, against 0.64, and 0.87 for holes, against 0.92. Without silica, both were about twice as far off as predicting no change. Against internal photoemission, the conduction edges of insulators other than silica lay 0.5 eV too low on silicon, on average, and 0.5 eV too high on germanium. Barriers for holes were 0.7 eV too high on average, and Al₂O₃'s and HfO₂'s on silicon 0.9 to 2.3 eV too high. Nine of the alloy channels weren't compared, SiGe among them. The channel's gap, which the barrier for electrons subtracts, is unchecked, as are the density, the permittivity and the bonds.", "properties": {}}, "caveats": ["By our own rule, a cell is partly crystallised if its cations' strongest Bragg peak is over half a perfect crystal's. Glassy ones have 0.15 to 0.4 of it, and some lie between.", "The hybrid's gaps of these glasses can miss those of real films by about 2 eV either way. Silica's is 9.9 eV against a measured 8.9 (Afanas'ev and Stesmans, 2000)."], "quench_ps": 15.3, "partly_crystallised": false, "density_g_cm3": 5.667, "optical_permittivity_zz": 3.517, "gap_ev": {"r2scan": 3.433, "hse06": 4.565, "dielectric_dependent_pbe0": 5.654, "dielectric_dependent_pbe0_with_vibrations": 5.387}, "cations": {"Ga": {"anions_around": 4.457, "median_bond_angstrom": 1.888}, "Ta": {"anions_around": 6.222, "median_bond_angstrom": 2.009}}, "largest_force_left_ev_angstrom": 0.046, "structure_from_learned_potential": {"lattice_angstrom": [[11.614, 0.0, 0.0], [0.0, 11.614, 0.0], [0.0, 0.0, 11.614]], "sites_fractional": [["O", 0.6929, 0.2773, 0.8969], ["O", 0.672, 0.9611, 0.4302], ["O", 0.5524, 0.2143, 0.0886], ["O", 0.9795, 0.9281, 0.8724], ["O", 0.8113, 0.5291, 0.2495], ["O", 0.1324, 0.7791, 0.016], ["O", 0.1577, 0.5888, 0.5508], ["Ta", 0.1923, 0.0734, 0.7276], ["O", 0.4272, 0.6026, 0.0848], ["O", 0.9584, 0.755, 0.5823], ["O", 0.6224, 0.3785, 0.684], ["O", 0.5753, 0.7845, 0.2774], ["O", 0.252, 0.7088, 0.212], ["O", 0.3569, 0.8616, 0.0718], ["Ga", 0.1944, 0.2815, 0.9715], ["O", 0.9038, 0.1474, 0.9186], ["Ga", 0.6414, 0.102, 0.1715], ["Ga", 0.9127, 0.4569, 0.6511], ["O", 0.2102, 0.1731, 0.856], ["Ta", 0.7844, 0.4978, 0.0988], ["O", 0.1728, 0.8151, 0.447], ["Ga", 0.2225, 0.3687, 0.2651], ["Ta", 0.5109, 0.975, 0.4247], ["Ga", 0.8, 0.2294, 0.0019], ["Ga", 0.8073, 0.7063, 0.6186], ["O", 0.8589, 0.3292, 0.7349], ["Ga", 0.4735, 0.8861, 0.1836], ["O", 0.9923, 0.6734, 0.358], ["O", 0.1095, 0.9456, 0.6616], ["Ga", 0.0127, 0.8073, 0.4417], ["Ga", 0.1493, 0.4986, 0.6841], ["Ga", 0.7747, 0.7009, 0.8995], ["O", 0.5484, 0.6275, 0.6594], ["O", 0.7013, 0.9694, 0.8347], ["Ta", 0.9106, 0.0148, 0.253], ["O", 0.9314, 0.9747, 0.0934], ["Ga", 0.0577, 0.915, 0.0141], ["O", 0.8114, 0.8307, 0.9862], ["O", 0.6122, 0.4661, 0.0883], ["O", 0.7169, 0.0875, 0.0278], ["Ga", 0.5635, 0.6027, 0.9918], ["O", 0.7569, 0.133, 0.644], ["Ga", 0.0758, 0.5448, 0.4201], ["O", 0.7754, 0.5547, 0.6577], ["O", 0.8803, 0.9558, 0.65], ["Ga", 0.3386, 0.5029, 0.8938], ["O", 0.1908, 0.5484, 0.9908], ["O", 0.8664, 0.7391, 0.776], ["O", 0.9431, 0.9381, 0.3929], ["Ga", 0.8527, 0.5935, 0.3833], ["Ga", 0.476, 0.0417, 0.7407], ["O", 0.124, 0.7466, 0.7692], ["Ga", 0.0887, 0.2642, 0.5131], ["Ga", 0.725, 0.8073, 0.1162], ["O", 0.5016, 0.5118, 0.8679], ["O", 0.1215, 0.4804, 0.289], ["O", 0.7043, 0.6565, 0.0765], ["O", 0.4747, 0.8725, 0.7838], ["Ga", 0.5817, 0.1616, 0.9336], ["O", 0.2798, 0.4723, 0.7554], ["O", 0.4494, 0.1165, 0.4647], ["Ga", 0.0414, 0.5116, 0.9278], ["Ga", 0.9137, 0.1065, 0.6043], ["O", 0.8039, 0.8559, 0.241], ["O", 0.5548, 0.5467, 0.3227], ["O", 0.8249, 0.3412, 0.1013], ["O", 0.1606, 0.0318, 0.0308], ["Ga", 0.2637, 0.7046, 0.5251], ["Ga", 0.2351, 0.8373, 0.3016], ["O", 0.0228, 0.1333, 0.2405], ["O", 0.9284, 0.499, 0.4879], ["O", 0.1804, 0.2676, 0.1381], ["O", 0.2617, 0.1016, 0.3226], ["O", 0.7287, 0.5413, 0.8851], ["Ta", 0.1759, 0.0935, 0.1913], ["O", 0.0147, 0.5308, 0.769], ["Ga", 0.8347, 0.9881, 0.9367], ["O", 0.3397, 0.3504, 0.975], ["Ga", 0.7027, 0.2509, 0.7358], ["O", 0.5359, 0.0244, 0.2569], ["O", 0.5942, 0.8902, 0.073], ["Ta", 0.5206, 0.7876, 0.6492], ["O", 0.0288, 0.1484, 0.7148], ["O", 0.5559, 0.9732, 0.6131], ["O", 0.3478, 0.6435, 0.4134], ["Ta", 0.6283, 0.517, 0.753], ["O", 0.382, 0.3726, 0.2168], ["Ga", 0.9742, 0.2526, 0.8172], ["O", 0.3827, 0.8975, 0.3246], ["O", 0.6877, 0.8089, 0.6486], ["Ga", 0.2751, 0.7922, 0.7937], ["O", 0.7587, 0.7015, 0.4524], ["Ga", 0.7191, 0.9745, 0.6704], ["O", 0.3397, 0.6908, 0.8974], ["O", 0.1965, 0.1622, 0.5757], ["O", 0.7776, 0.102, 0.2537], ["O", 0.2525, 0.9433, 0.8445], ["O", 0.9602, 0.1846, 0.4796], ["O", 0.3426, 0.7636, 0.6492], ["O", 0.6099, 0.7286, 0.888], ["Ga", 0.3018, 0.1698, 0.4583], ["Ga", 0.4905, 0.4937, 0.1947], ["Ga", 0.4007, 0.2626, 0.1005], ["Ga", 0.3209, 0.9992, 0.9834], ["O", 0.0582, 0.3474, 0.9184], ["Ga", 0.7116, 0.8244, 0.3645], ["O", 0.3417, 0.0588, 0.6714], ["O", 0.4751, 0.0321, 0.9227], ["Ta", 0.2629, 0.6959, 0.0533], ["O", 0.5579, 0.1701, 0.7744], ["O", 0.0642, 0.3797, 0.6172], ["O", 0.3357, 0.1163, 0.1009], ["Ta", 0.0, 0.8401, 0.7298], ["Ga", 0.4891, 0.6779, 0.3692], ["O", 0.5026, 0.8063, 0.4872], ["O", 0.219, 0.3044, 0.4142], ["Ga", 0.5777, 0.888, 0.9117], ["O", 0.1331, 0.9334, 0.2281], ["O", 0.9175, 0.5537, 0.016]]}, "structure_after_r2scan": {"lattice_angstrom": [[11.65, -0.029, -0.388], [-0.029, 11.821, -0.029], [-0.388, -0.029, 11.223]], "sites_fractional": [["O", 0.6862, 0.2896, 0.8984], ["O", 0.6891, 0.958, 0.4559], ["O", 0.5573, 0.2105, 0.1044], ["O", 0.9876, 0.9383, 0.877], ["O", 0.7911, 0.5712, 0.2179], ["O", 0.1316, 0.7832, 0.0037], ["O", 0.1618, 0.5967, 0.5523], ["Ta", 0.1873, 0.0815, 0.7246], ["O", 0.4042, 0.598, 0.0918], ["O", 0.9574, 0.7597, 0.5826], ["O", 0.6158, 0.3919, 0.6893], ["O", 0.5863, 0.7842, 0.2768], ["O", 0.2476, 0.7306, 0.2175], ["O", 0.3494, 0.8781, 0.0822], ["Ga", 0.1913, 0.2757, 0.976], ["O", 0.9049, 0.168, 0.9244], ["Ga", 0.652, 0.0969, 0.1744], ["Ga", 0.888, 0.4676, 0.6452], ["O", 0.2135, 0.1748, 0.8585], ["Ta", 0.7237, 0.4945, 0.0854], ["O", 0.1804, 0.8097, 0.4487], ["Ga", 0.2203, 0.3646, 0.261], ["Ta", 0.5216, 0.9668, 0.4314], ["Ga", 0.799, 0.2427, 0.0096], ["Ga", 0.8081, 0.7121, 0.6218], ["O", 0.8527, 0.3353, 0.7232], ["Ga", 0.4829, 0.8865, 0.1814], ["O", 0.9899, 0.6563, 0.3601], ["O", 0.1024, 0.9595, 0.6535], ["Ga", 0.0231, 0.7894, 0.4409], ["Ga", 0.1579, 0.4785, 0.6592], ["Ga", 0.8418, 0.6684, 0.9125], ["O", 0.5434, 0.6237, 0.6409], ["O", 0.7271, 0.9723, 0.8333], ["Ta", 0.9185, 0.0013, 0.2532], ["O", 0.9198, 0.9663, 0.0825], ["Ga", 0.0681, 0.9199, 0.0365], ["O", 0.7791, 0.7903, 0.9854], ["O", 0.5856, 0.4314, 0.1153], ["O", 0.7187, 0.1019, 0.0259], ["Ga", 0.5012, 0.6527, 0.9642], ["O", 0.756, 0.139, 0.642], ["Ga", 0.0689, 0.5234, 0.4261], ["O", 0.7687, 0.5681, 0.6773], ["O", 0.8808, 0.9621, 0.647], ["Ga", 0.335, 0.4715, 0.9019], ["O", 0.2069, 0.5556, 0.9702], ["O", 0.8856, 0.7417, 0.7802], ["O", 0.9573, 0.9238, 0.3946], ["Ga", 0.8416, 0.5967, 0.3712], ["Ga", 0.4682, 0.0414, 0.7518], ["O", 0.1352, 0.7635, 0.7642], ["Ga", 0.0885, 0.2467, 0.4739], ["Ga", 0.7029, 0.7764, 0.1289], ["O", 0.4867, 0.5183, 0.8697], ["O", 0.1281, 0.4757, 0.2912], ["O", 0.6267, 0.6463, 0.0756], ["O", 0.4993, 0.8918, 0.8056], ["Ga", 0.5756, 0.175, 0.9368], ["O", 0.272, 0.4346, 0.7575], ["O", 0.4532, 0.1062, 0.4537], ["Ga", 0.0576, 0.5156, 0.9067], ["Ga", 0.909, 0.1091, 0.5977], ["O", 0.805, 0.8468, 0.2387], ["O", 0.5643, 0.5511, 0.3332], ["O", 0.8192, 0.3653, 0.1001], ["O", 0.1648, 0.0472, 0.0429], ["Ga", 0.2751, 0.6985, 0.5213], ["Ga", 0.2363, 0.8647, 0.3088], ["O", 0.0183, 0.1285, 0.2339], ["O", 0.9025, 0.4952, 0.484], ["O", 0.1674, 0.2648, 0.135], ["O", 0.2317, 0.0293, 0.3643], ["O", 0.7293, 0.539, 0.909], ["Ta", 0.1772, 0.1042, 0.2161], ["O", 0.0235, 0.5102, 0.7378], ["Ga", 0.8542, 0.0136, 0.932], ["O", 0.3413, 0.3375, 0.9905], ["Ga", 0.6922, 0.2561, 0.7301], ["O", 0.5568, 0.0129, 0.2605], ["O", 0.5937, 0.8825, 0.0609], ["Ta", 0.5297, 0.788, 0.6714], ["O", 0.0259, 0.1596, 0.7135], ["O", 0.5503, 0.9702, 0.6177], ["O", 0.3623, 0.6354, 0.4175], ["Ta", 0.6182, 0.5305, 0.7585], ["O", 0.3783, 0.3759, 0.2334], ["Ga", 0.969, 0.2631, 0.8141], ["O", 0.3975, 0.892, 0.3287], ["O", 0.6944, 0.8131, 0.6581], ["Ga", 0.284, 0.8117, 0.7948], ["O", 0.7584, 0.7018, 0.4537], ["Ga", 0.72, 0.9793, 0.6571], ["O", 0.3583, 0.7247, 0.9135], ["O", 0.197, 0.1795, 0.5801], ["O", 0.7884, 0.0874, 0.2635], ["O", 0.2582, 0.9591, 0.8423], ["O", 0.9561, 0.1689, 0.4631], ["O", 0.3546, 0.7705, 0.6558], ["O", 0.5922, 0.714, 0.8371], ["Ga", 0.3039, 0.1149, 0.488], ["Ga", 0.4766, 0.5017, 0.2076], ["Ga", 0.4121, 0.2605, 0.1269], ["Ga", 0.3196, 0.0179, 0.997], ["O", 0.0641, 0.3546, 0.9121], ["Ga", 0.7249, 0.833, 0.3718], ["O", 0.3355, 0.0502, 0.6527], ["O", 0.4448, 0.0794, 0.9234], ["Ta", 0.2616, 0.7063, 0.0591], ["O", 0.5621, 0.1653, 0.7672], ["O", 0.0961, 0.3911, 0.5312], ["O", 0.3385, 0.1237, 0.1502], ["Ta", 0.0045, 0.8502, 0.7301], ["Ga", 0.5044, 0.6785, 0.3872], ["O", 0.5182, 0.8018, 0.4956], ["O", 0.2043, 0.2349, 0.3576], ["Ga", 0.6417, 0.8608, 0.9056], ["O", 0.1122, 0.9321, 0.2116], ["O", 0.9497, 0.5823, 0.9869]]}, "run_times": ["r²SCAN and HSE06 on the channel's crystal in our DFT code (8 atoms): 52 s on 16 vCPUs (AMD EPYC).", "melt, quench and vibrations of the glass with PET-MAD, 6 runs (119 atoms): 1,304 to 4,100 s each on 4 vCPUs (AMD EPYC, Intel Xeon).", "r²SCAN relaxation of the glass in our DFT code, 6 runs (119 atoms): 457 to 924 s each on 16 vCPUs (AMD EPYC, Intel Xeon).", "levels of the glass in our DFT code, once with HSE06 and twice with dielectric-dependent PBE0, 6 runs (119 atoms): 410 to 1,255 s each on 16 vCPUs (AMD EPYC, Intel Xeon).", "melt and quench of the insulator on the channel with PET-MAD, 10 runs (273 atoms): 651 to 1,798 s each on 16 vCPUs (AMD EPYC, Intel Xeon).", "r²SCAN relaxation of the stack in our DFT code, 10 runs (273 atoms): 315 to 764 s each on 16 vCPUs (AMD EPYC, Intel Xeon)."]}